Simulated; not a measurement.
{"formula": "MgZnTe2", "space_group": "P-4m2", "property": "large polarons", "method": {"name": "r²SCAN+rVV10, by Fröhlich's model and Feynman's solution of it, from the band masses, the Born charges and the vibrations at Γ, with the response to a field in r²SCAN", "program": "dft", "known_error": "In our tests on six simple semiconductors and halides, the electrons' coupling lay within 20% of the value that follows from measurements in five (listed by Devreese, arXiv:cond-mat/0004497) and was half of it in CuCl (whose measured phonon we took from memory), and holes, edges of d or f bands and compounds of Pb, Bi or Po weren't tested."}, "notes": ["Spin–orbit coupling is left out. Where an edge is made of the levels of Te, other than s levels, it can change that carrier's mass severalfold, and the other values change with the mass.", "Masses are in electron masses, at the polar phonons' energy from each band edge, and α is the Fröhlich coupling. The model leaves out short-range forces, which can trap a carrier whatever its α.", "The remaining notes are on the crystal's structure and ground state.", "The gap in r²SCAN+rVV10 is typically 20 to 30% too narrow, by our tests.", "With spin–orbit coupling a gap in r²SCAN+rVV10 is usually too narrow, so it needn't be nearer the real one than the gap without."], "caution": "The crystal's structure or ground state is in some doubt; see the notes after the results.", "values": {"electron_frohlich_coupling": 0.402, "electron_polaron_binding_meV": 12, "electron_polaron_mass_m_e": 0.18, "hole_frohlich_coupling": 0.827, "hole_polaron_binding_meV": 25, "hole_polaron_mass_m_e": 0.79, "mean_longitudinal_polar_phonon_meV": 29}, "structure": {"cell": {"a": 4.409, "c": 6.319}, "sites": [["Mg", "1a", 0, 0, 0], ["Zn", "1c", 0.5, 0.5, 0.5], ["Te", "2g", 0, 0.5, 0.2651]], "relaxed_in": "r²SCAN+rVV10", "starting_structure": "a calculated one, made by putting other elements into a structure from the Materials Project or the Crystallography Open Database and relaxing it with the learned potential PET-OMat"}, "ground_state": {"method": "r²SCAN+rVV10", "program": "dft", "energy_above_hull_meV_per_atom": 21, "magnetic_order": "none"}, "notes_on_the_results": {"notes": ["ε∞ is 6.26 and ε₀ is 8.77, and 1/ε∞ − 1/ε₀, as a mean over directions, is 0.0457. The longitudinal polar modes that screen most lie between 22 and 37 meV.", "Electrons, at Γ: the conductivity mass is 0.17, and α uses ⟨√m⟩² = 0.16. Summed over the polar modes, α is 0.40, and with a mean phonon of 29 meV the length √(ħ/2mω) is 28.2 Å. The polaron is bound by 11.8 meV, and its mass is 0.18.", "Holes, at Γ: the conductivity mass is 0.67, and α uses ⟨√m⟩² = 0.69, over 3 bands. Summed over the polar modes, α is 0.83, and with a mean phonon of 29 meV the length √(ħ/2mω) is 13.7 Å. The polaron is bound by 24.5 meV, and its mass is 0.79. By direction and band, the masses run from about 0.15 to 3.6 or more, so one mass stands for them only roughly.", "Each band within 0.12 eV of an edge is calculated out to 0.4 Å⁻¹ from it, and interpolated smoothly between the calculated directions. The conductivity mass is from the carriers' mean squared speed in those bands, by Boltzmann's weights. Their kT is set to two fifths of the phonons' energy, so that a parabolic band's current would be carried at that energy.", "For the coupling and the range of masses, a band is taken as a parabola in each direction, which understates α and the polaron's mass where it flattens further out. Where it doesn't reach the phonons' energy, the parabola is fitted where it comes nearest to that, and is rough. In the coupling, a split-off band counts by its Boltzmann factor at 300 K, or is left out if it's over 0.04 eV away and flat in some direction. A polaron's mass is the conductivity mass times the factor that Feynman's whole solution gives for the ellipsoid that best fits its band.", "The remaining notes are on the crystal's structure and ground state.", "Another structure of this formula, one from Alexandria in space group I-42d, lies 6 meV per atom below the crystal."]}, "run_times": {"this_property": ["r²SCAN+rVV10 finite-difference Γ-point phonons with their ground state (4 atoms, 108 k-points): 22 s on 4 vCPUs (AMD EPYC).", "r²SCAN DFPT permittivity and Born charges with their ground state (4 atoms, 108 k-points, 500-point k-mesh for the density and further k-points of its own for the field's response): 49 s on 4 vCPUs (Intel Xeon 6975P-C).", "r²SCAN+rVV10 single point with band energies (4 atoms, 72 k-points, bands at 49 k-points): 9 s on 4 vCPUs (AMD EPYC).", "Together these used 5.3 vCPU-minutes."]}}